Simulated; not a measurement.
{"formula": "Sc2MgPd2", "space_group": "P4/mbm", "property": "orbital make-up of the electronic states", "method": {"name": "r²SCAN, with Löwdin's projections of the states", "program": "our DFT code", "known_error": "In our tests on 61 crystals, our DFT code and VASP agreed within 0.05 eV on a centre and 1 point on a share nine times in ten, but another choice of orbitals often changes a share by 10 to 60% of itself, and typically moves a centre by 0.1 eV, or by 0.3 for an early metal's d and 0.7 for a metal's p."}, "notes": ["Our DFT code projects the states on free atoms' orbitals, made orthogonal by Löwdin's method, and our own script averages over energy, so counts and shares are approximate.", "A shell's centre is the mean energy of the middle 80% of its filled states, over all its element's atoms, and its marks are the means around their 10% and 90% points. Its count includes its share of the bonds, so a formally empty shell has one too.", "Energies are from the Fermi level, and states are counted down to −12 eV, or −17 for Sc 3d. A shell may have gaps between its marks, so its centre is a mean and needn't be a level. Weight in a distant band can pull a mark far out, and the centre too.", "Densities of states are of both spins, and are converged to about 5%, except beside narrow peaks and in dips. Those at the Fermi level are averaged over about 0.1 eV, so beside a steep edge they take in its tail.", "The rest of the states lies in shells that aren't named, such as most elements' outer s, or in no orbital, as between the atoms. Most metals' empty p shells aren't projected on, so their neighbours' counts and shares take in part of that weight.", "The d shell of Sc is wide enough to take in part of the neighbours' states, so its weight in the filled states and at the Fermi level can be too high."], "values": {"filled_shells": {"Sc 3d": {"electrons_per_atom": 1.8, "centre_eV": -2.13, "lower_mark_eV": -4.4, "upper_mark_eV": -0.2}, "Pd 4d": {"electrons_per_atom": 9.4, "centre_eV": -3.64, "lower_mark_eV": -4.5, "upper_mark_eV": -2.6}}, "states_at_the_fermi_level_per_eV_per_atom": 0.8, "mean_states_per_eV_per_atom_in_ranges_from_the_fermi_level": {"−1.5 to 0 eV": 0.47, "−0.3 to 0 eV": 0.67, "0 to 0.3 eV": 0.81, "0 to 1.5 eV": 0.77}, "shares_at_the_fermi_level_percent": {"Sc 3d": 61, "Pd 4d": 6, "the rest": 33}, "states_at_the_fermi_level_per_eV_per_atom_of_its_element": {"Sc 3d": 1.22, "Pd 4d": 0.13}}, "structure": {"cell": {"a": 7.503, "c": 3.401}, "sites": [["Sc", "4g", 0.162, 0.662, 0], ["Mg", "2b", 0, 0, 0.5], ["Pd", "4h", 0.3643, 0.8643, 0.5]], "relaxed_in": "r²SCAN", "starting_structure": "a calculated one, made by putting other elements into a structure from the Materials Project or the Crystallography Open Database and relaxing it with the learned potential PET-OMat"}, "ground_state": {"method": "r²SCAN", "program": "our DFT code", "energy_above_hull_meV_per_atom": 0, "magnetic_order": "none"}, "notes_on_the_results": {"notes": ["Within 1.5 eV of the Fermi level the density of states, per eV and atom and averaged over about 0.1 eV, is highest (1.42) at the upper end of that range. Within 1.5 eV of the Fermi level it is lowest (0.37) at −0.80 eV."]}, "run_times": {"this_property": ["Our DFT code, r²SCAN single point with density of states (10 atoms, 250 k-points, 1,539-point k-mesh for the density of states): 17 s on 16 vCPUs (AMD EPYC)."]}}